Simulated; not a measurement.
{"formula": "K2W3O9(TeO3)", "space_group": "P2_1/c", "property": "electric field gradients and quadrupole couplings", "method": {"name": "r²SCAN", "program": "dft", "known_error": "In our tests on 74 crystals, 83 quadrupole couplings of various elements lay typically 10% from the measured ones, and within 25% four times in five, though small ones can be far off."}, "notes": ["The gradients are for atoms at rest. Vzz is the tensor's principal value of largest size. A coupling is the size of eQVzz/h, for the isotope's tabulated quadrupole moment Q (Stone, IAEA, INDC(NDS)-0833, 2021). A site's number counts its element's sites in the structure's order.", "Spin–orbit coupling is left out, which can move the gradients at and beside W and Te. In our tests it moved some heavy elements' by next to nothing, and Bi's in Bi₂Se₃ by over half.", "We haven't compared a gradient at W1, W2 and W3 with measurement, so the known error doesn't cover it.", "The remaining notes are on the crystal's structure and ground state.", "The gap in r²SCAN is typically 20 to 30% too narrow, by our tests.", "With spin–orbit coupling a gap in r²SCAN is usually too narrow, so it needn't be nearer the real one than the gap without."], "caution": "Some of these results are doubtful; see the notes after them.", "values": {"sites": {"K1": {"Vzz_1e21_V_per_m2": -2.22, "asymmetry": 0.12, "Vzz_axis": "towards a neighbouring O", "isotope": "39K", "quadrupole_coupling_size_MHz": 3.24, "highest_NQR_line_MHz": 1.62}, "K2": {"Vzz_1e21_V_per_m2": 1.37, "asymmetry": 0.52, "Vzz_axis": "along b", "isotope": "39K", "quadrupole_coupling_size_MHz": 2.0, "highest_NQR_line_MHz": 1.04}, "W1": {"Vzz_1e21_V_per_m2": 22.1, "asymmetry": 0.6}, "W2": {"Vzz_1e21_V_per_m2": 12.6, "asymmetry": 0.14}, "W3": {"Vzz_1e21_V_per_m2": 16.4, "asymmetry": 0.61}, "Te": {"Vzz_1e21_V_per_m2": -44.8, "asymmetry": 0.16}, "O1": {"Vzz_1e21_V_per_m2": -3.83, "asymmetry": 0.86, "isotope": "17O", "quadrupole_coupling_size_MHz": 2.37, "highest_NQR_line_MHz": 0.642}, "O2": {"Vzz_1e21_V_per_m2": -3.66, "asymmetry": 1.0, "isotope": "17O", "quadrupole_coupling_size_MHz": 2.27, "highest_NQR_line_MHz": 0.599}, "O3": {"Vzz_1e21_V_per_m2": -2.88, "asymmetry": 0.3, "isotope": "17O", "quadrupole_coupling_size_MHz": 1.78, "highest_NQR_line_MHz": 0.525}, "O4": {"Vzz_1e21_V_per_m2": 9.93, "asymmetry": 0.45, "isotope": "17O", "quadrupole_coupling_size_MHz": 6.15, "highest_NQR_line_MHz": 1.78}, "O5": {"Vzz_1e21_V_per_m2": -3.13, "asymmetry": 0.02, "isotope": "17O", "quadrupole_coupling_size_MHz": 1.94, "highest_NQR_line_MHz": 0.581}, "O6": {"Vzz_1e21_V_per_m2": -4.36, "asymmetry": 0.94, "isotope": "17O", "quadrupole_coupling_size_MHz": 2.7, "highest_NQR_line_MHz": 0.72}, "O7": {"Vzz_1e21_V_per_m2": -3.4, "asymmetry": 0.45, "isotope": "17O", "quadrupole_coupling_size_MHz": 2.1, "highest_NQR_line_MHz": 0.609}, "O8": {"Vzz_1e21_V_per_m2": 11.5, "asymmetry": 0.1, "isotope": "17O", "quadrupole_coupling_size_MHz": 7.12, "highest_NQR_line_MHz": 2.13}, "O9": {"Vzz_1e21_V_per_m2": -4.01, "asymmetry": 0.73, "isotope": "17O", "quadrupole_coupling_size_MHz": 2.48, "highest_NQR_line_MHz": 0.686}, "O10": {"Vzz_1e21_V_per_m2": -3.78, "asymmetry": 0.82, "isotope": "17O", "quadrupole_coupling_size_MHz": 2.34, "highest_NQR_line_MHz": 0.638}, "O11": {"Vzz_1e21_V_per_m2": -4.43, "asymmetry": 0.92, "isotope": "17O", "quadrupole_coupling_size_MHz": 2.74, "highest_NQR_line_MHz": 0.735}, "O12": {"Vzz_1e21_V_per_m2": 9.84, "asymmetry": 0.39, "isotope": "17O", "quadrupole_coupling_size_MHz": 6.09, "highest_NQR_line_MHz": 1.78}}}, "structure": {"cell": {"a": 7.306, "b": 11.76, "c": 14.555, "beta": 119.47}, "sites": [["K", "4e", 0.1251, 0.0627, 0.3805], ["K", "4e", 0.1674, 0.0454, 0.9181], ["W", "4e", 0.1693, 0.2489, 0.6605], ["W", "4e", 0.2998, 0.7415, 0.3183], ["W", "4e", 0.35, 0.7021, 0.0778], ["Te", "4e", 0.448, 0.5066, 0.6986], ["O", "4e", 0.0377, 0.7325, 0.9755], ["O", "4e", 0.0492, 0.6882, 0.3036], ["O", "4e", 0.1631, 0.1161, 0.7147], ["O", "4e", 0.1944, 0.0794, 0.1329], ["O", "4e", 0.2296, 0.6158, 0.7854], ["O", "4e", 0.2544, 0.6951, 0.186], ["O", "4e", 0.3068, 0.5574, 0.0522], ["O", "4e", 0.3395, 0.6202, 0.5962], ["O", "4e", 0.3786, 0.1973, 0.3142], ["O", "4e", 0.3998, 0.2231, 0.6457], ["O", "4e", 0.4071, 0.7378, 0.9702], ["O", "4e", 0.4308, 0.5771, 0.3695]], "relaxed_in": "r²SCAN", "starting_structure": "a measured one from the Crystallography Open Database"}, "ground_state": {"method": "r²SCAN", "program": "dft", "energy_above_hull_meV_per_atom": 0, "magnetic_order": "none"}, "notes_on_the_results": {"notes": ["Where the asymmetry is near 1, Vzz's sign and axis say little.", "The remaining notes are on the crystal's structure and ground state.", "The ground state's band edges weren't searched for again with spin–orbit coupling, so its gap with that may be too wide."]}, "run_times": {"this_property": ["r²SCAN single point with electric field gradients (72 atoms, 40 k-points): 88 s on 16 vCPUs (Intel Xeon)."]}}